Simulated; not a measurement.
{"formula": "Zr3Fe7Co2", "space_group": "R-3m", "property": "magnetocrystalline anisotropy and orbital moments", "method": {"name": "r²SCAN with spin–orbit coupling, in the projected form, by second variation, summed by tetrahedra, without the spins' canting", "program": "dft", "known_error": "On 20 ferromagnetic metals in our tests, given their measured structures and orders, it had the measured easy direction for 16 and the anisotropy constant within a factor of two for 10, but another order can reverse its sign. r²SCAN has no unique form for spins that can tilt. On 60 random magnets with small cells, in the DFT code but with smearing, older PAW data and coarser k-meshes, the spin–orbit part in its multicollinear form, which we trust less, differed from the projected form's by a median of 21%, and had the other sign for 6."}, "notes": ["The anisotropy is for 0 K, and includes the dipolar energy. We haven't tested the orbital moments against measurements.", "An element's sites are numbered as they come in the structure.", "The remaining notes are on the crystal's structure and ground state.", "r²SCAN puts the magnetic metals Cr, Fe and Co too low in energy beside many of their compounds, so one that has been made can seem unstable, most of all where that element is among its competing phases.", "r²SCAN can give a metal moments that are too large, or that the real one lacks, and can choose the wrong order."], "structure": {"cell": {"a": 4.941, "c": 24.063}, "sites": [["Zr", "3a", 0, 0, 0], ["Zr", "6c", 0, 0, 0.1419], ["Fe", "3b", 0, 0, 0.5], ["Fe", "18h", 0.1658, 0.8342, 0.2506], ["Co", "6c", 0, 0, 0.3329]], "relaxed_in": "r²SCAN", "starting_structure": "a calculated one from the Alexandria database"}, "values": {"anisotropy_constant_MJ_per_m3": -0.79, "anisotropy_energy_meV_per_magnetic_atom": -0.093, "easy_plane_at_right_angles_to": "c", "direction_is_clear_of_the_k_point_error": true, "field_that_turns_it_out_of_the_plane_T": 1.7, "spin_magnetisation_T": 1.17, "orbital_moments_μB": {"spins along c": {"Zr1": -0.042, "Zr2": -0.019, "Fe1": 0.038, "Fe2": 0.045, "Co": 0.107}, "spins along a": {"Zr1": -0.03, "Zr2": -0.022, "Fe1": 0.045, "Fe2": 0.05, "Co": 0.092}}}, "ground_state": {"method": "r²SCAN", "program": "dft", "energy_above_hull_meV_per_atom": 63, "magnetic_order": "ferrimagnetic"}, "notes_on_the_results": {"notes": ["Spin–orbit coupling is added to the collinear state by second variation. In r²SCAN the spin moments within atomic spheres are Zr1 −0.56, Zr2 −0.67, Fe1 2.46, Fe2 2.60, Co 1.77 μB. The magnetic atoms are taken to be those of Fe1, Fe2 and Co.", "The spins lie in the plane at right angles to c. Along c they cost 0.093 meV per magnetic atom more, so K = −0.79 MJ/m³, to within about 0.17 from the k-points and how they are summed.", "In meV per magnetic atom, the energy along a less that along c is made of −0.060 from spin–orbit coupling in second variation with smearing, −0.039 from removing the smearing and +0.006 from the dipolar fields between the atoms (without a sample's shape). Half the change in each element's spin–orbit energy is Zr +0.019, Fe −0.079, Co +0.002. That splits what two elements cause together equally between them, and would add up to the first part if second order were exact. The shares leave out what removing the smearing adds, so they are at best a rough guide to which element causes the anisotropy.", "Orbital moments are means over a site's atoms, projected on orthogonalised (Löwdin) atomic orbitals, in second variation, and positive where parallel to the atom's spin.", "As a magnet it has no easy axis, and so no magnetic hardness.", "The dipolar part is summed over the spin density of the run without spin–orbit coupling. It leaves out each atom's field on itself, taking an atom to be all the points that lie nearest to it. With touching spheres as the atoms, it would be +0.007 meV per magnetic atom, in place of +0.006.", "In its projected form, r²SCAN sees the spin density only along the direction that is being tested, so a tilt of the spins away from that direction has no exchange field. Symmetry lets the spins cant when they lie along some of these directions. The projected form leaves out the energy of that canting, which can exceed the whole anisotropy, and reverse its sign.", "The finest k-mesh has 6,912 points. The directions' energies are summed on it by tetrahedra, which have no smearing but converge more slowly with the k-mesh. The density, the spin and orbital moments and the elements' shares have a Gaussian smearing of 0.1 eV. The PAW data and the cutoff, of 561 eV, are the defaults of the DFT code."]}, "run_times": {"this_property": ["r²SCAN single point (12 atoms, 256 k-points, spin-polarised): 36 s on 4 vCPUs (Intel Xeon).", "NumPy and SciPy, dipolar sum over the spin density: 9 s on 4 vCPUs (Intel Xeon).", "r²SCAN single point with force-theorem magnetic anisotropy, continued from the converged state, 2 runs (12 atoms, 256 k-points, spin-polarised): 5.2 min (2,048-point k-mesh for the non-self-consistent bands) and 14 min (6,912-point k-mesh for the non-self-consistent bands) on 4 vCPUs (Intel Xeon).", "Together these used 81 vCPU-minutes."]}}